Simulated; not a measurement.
{"formula": "In2VO5", "space_group": "Pna2_1", "property": "piezoelectric response", "method": {"name": "PBEsol+U (U = 2.4 eV on V), from the Berry phases and stresses of strained cells, the Born charges and the vibrations at Γ, at 0 K, in its magnetic order", "program": "dft", "known_error": "In our tests of r²SCAN on three crystals like wurtzite, d₃₃ was 2 to 20% from the measured one, and a soft crystal's coefficients, or those whose electrons' and atoms' parts largely cancel, can be much further off; none of those tests was in PBEsol+U."}, "notes": ["The coefficients are the independent ones of one domain, in Voigt's notation, with x along a and y in the plane of a and b. e is for a held strain, and d for a free crystal.", "The remaining notes are on the crystal's structure and ground state.", "r²SCAN+U can choose the wrong magnetic order, or give one to a crystal that really has none.", "A U can give moments to a compound with one d electron that really has none, as it does the metal SrVO₃, and VO₂, whose ions really pair.", "With a U, an order of the d orbitals can distort a crystal far more than it really does."], "caution": "Some of these results are doubtful; see the notes after them.", "values": {"largest_longitudinal_e_C_per_m2": 0.19, "largest_longitudinal_d_pC_per_N": 0.5, "largest_shear_d_pC_per_N": 2.1, "size_of_hydrostatic_d_pC_per_N": 1.3, "largest_longitudinal_g_mV_m_per_N": 2.6, "largest_thickness_coupling_k2_percent": 0.1, "largest_shear_thickness_coupling_k2_percent": 0.2, "largest_clamped_film_e31f_C_per_m2": 0.27, "largest_harvesting_figure_GPa": 0.4, "e_C_per_m2": {"e15": 0.1, "e24": 0.17, "e31": -0.2, "e32": -0.27, "e33": -0.19}, "d_pC_per_N": {"d15": 1.2, "d24": 2.1, "d31": -0.4, "d32": -0.9, "d33": 0.0}, "elastic_constants_GPa": {"C11": 245, "C12": 116, "C13": 132, "C22": 257, "C23": 146, "C33": 334, "C44": 80.5, "C55": 78.8, "C66": 76.5}}, "structure": {"cell": {"a": 7.264, "b": 14.917, "c": 3.458}, "sites": [["In", "4a", 0.1, 0.0836, 0], ["In", "4a", 0.1711, 0.7398, 0.0025], ["V", "4a", 0.1078, 0.423, 0.9766], ["O", "4a", 0.0621, 0.1758, 0.5017], ["O", "4a", 0.0686, 0.4531, 0.4974], ["O", "4a", 0.1269, 0.6499, 0.4985], ["O", "4a", 0.1554, 0.9944, 0.4991], ["O", "4a", 0.2395, 0.3224, 0.0089]], "relaxed_in": "r²SCAN+U (U = 1 eV on V)", "starting_structure": "a measured one from the Crystallography Open Database"}, "ground_state": {"method": "r²SCAN+U", "program": "dft", "energy_above_hull_meV_per_atom": 0, "magnetic_order": "ferromagnetic", "kind_of_order_is_decided_in_this_method": false}, "notes_on_the_results": {"notes": ["Perturbation theory here doesn't take r²SCAN+U with spin, so the crystal was relaxed again in PBEsol+U, with a U of 2.4 eV on V. These results are for that crystal, and the structure that is given is the one from which it began. The new cell is 0.2% smaller, and its gap on the k-mesh is 0.44 eV. Part of any difference from a crystal whose values are in another functional is then the functional's.", "The longitudinal e is largest in size along c, at −0.19 C/m². Of that, +0.27 comes from the electrons with the atoms held, and −0.46 from the atoms' shifts, to which the vibration at 654 cm⁻¹ (82% O and 18% V, by kinetic energy) gives −0.60.", "A plate's most nearly longitudinal thickness vibration has a coupling k² of up to 0.1%, with the plate's normal along c. Along it, the static permittivity with the cell held is 16.8, and the stiffness against stretching is 334 GPa. A shear thickness vibration's k² is up to 0.2%, with the normal along b.", "In a film that its substrate holds in the plane, the transverse coefficient e₃₁,f, which is the charge on its faces for a stretch in the plane, is up to 0.27 C/m² in size, with the film's normal along (x, y, z) = (0.00, 0.72, 0.69). The harvesting figure e₃₁,f²/ε is up to 0.4 GPa, with the normal along (x, y, z) = (0.00, 0.69, 0.73), where the film's relative permittivity is 19.4.", "In size, the largest longitudinal d is 0.5 pC/N, along (x, y, z) = (0.00, 0.82, 0.57). The largest voltage coefficient g of a plate with electrodes on its faces, which is d over the free crystal's permittivity, both along its normal, is 2.6 mV m/N, along (x, y, z) = (0.00, 0.80, 0.61). The largest shear coefficient of any cut is 2.1 pC/N in size, with the field along b, and the shear in a plane that contains the field. The hydrostatic coefficient, which is the polarisation that an equal pressure on all sides gives, is 1.3 pC/N in size. For a field along the polar axis, in whichever sense gives the larger result, the least of the three principal strain coefficients is 0.0 pC/N. That is no further from zero than its error of 0.8 pC/N, so its sign isn't settled.", "The remaining notes are on the crystal's structure and ground state.", "The crystal's relaxation began in space group Pnma with 32 atoms in the primitive cell, and didn't keep that symmetry.", "The magnetic order is undecided, since the lowest states are too close to rank with confidence.", "The gap depends on the order: in r²SCAN+U and on the same k-points, another state, with opposed spins and no net moment, has a gap that is 0.10 eV wider."]}, "run_times": {"this_property": ["PBEsol+U single point, 2 runs (32 atoms, 30 k-points, spin-polarised): 89 to 93 s each on 4 vCPUs (Intel Xeon).", "PBEsol+U single point (32 atoms, 128 k-points, spin-polarised): 38 s on 16 vCPUs (AMD EPYC).", "PBEsol+U search for the lowest filling of the orbitals (32 atoms, 10 k-points, spin-polarised, light settings): 1.9 min on 4 vCPUs (Intel Xeon).", "PBEsol+U relaxation, 2 runs (32 atoms, spin-polarised): 74 s (108 k-points, 2 steps) and 3.3 min (56 k-points, 11 steps) on 16 vCPUs (AMD EPYC).", "PBEsol+U single point with band energies, 2 runs (32 atoms, 108 k-points, spin-polarised): 37 s (bands at 12 k-points) and 1.9 min (bands at 102 k-points) on 16 vCPUs (AMD EPYC).", "PBEsol+U DFPT Γ-point phonons, permittivity and Born charges with their ground state (32 atoms, 72 k-points, 144-point k-mesh for the field's response in a reduced basis, spin-polarised): 36 min on 32 vCPUs (AMD EPYC).", "PBEsol+U DFPT permittivity and Born charges with their ground state (32 atoms, 252 k-points, 1,008-point k-mesh for the field's response in a reduced basis, spin-polarised): 34 min on 32 vCPUs (Intel Xeon).", "PBEsol+U single point with Berry-phase polarisation, 7 runs (32 atoms, 273 k-points, spin-polarised): 3.6 to 8.3 min each on 32 vCPUs, summing to 42 min.", "Together these used 62 vCPU-hours."]}}